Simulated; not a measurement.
{"material": "amorphous SiO₂/largely crystalline HfO₂ with an oxide layer of 50% Ge and 50% Rb, at 3.6×10¹⁴ cations/cm²", "family": "thinner and thicker dipole layers between amorphous silica and largely crystalline hafnia", "design": {"dopant": "Rb", "codopant": "Ge", "share": 50, "cations": 4}, "added_cations_1e14_per_cm2": {"Ge": 1.81, "Rb": 1.81}, "method": "Learned potentials made this structure. NEP89 quenched the two films, and PET-MAD relaxed them, and then, with every mass set to 25 u, melted the middle of the stack at 5000 K, held it at 3200 K for 4.5 ps, cooled it to 1400 K in 9 ps and then to 100 K, and relaxed it. r²SCAN at 500 eV (PAW, Γ point, dipole correction) then relaxed it for up to 12 steps, towards 0.12 eV/Å. Atoms tagged 0 stayed where the potentials put them, and those tagged 2 moved as one body. The undoped stacks' and crystalline oxides' values were calculated beforehand in the DFT code, with the same PAW files. A threshold shift is the vacuum step of a blank, which is the same stack with a layer of HfO₂, less this stack's. The blank's layer has as many cations as this one. What HSE06 adds to the blank is taken from a blank with eight. No cell was tested for whether bonds still join the silica to the hafnia.", "check_against_measurements": "At this dose the method failed its check. With La, Al and Y, mean shifts from the blank were 0.165 V off, where predicting no shift gives 0.166, though the three came out in the measured order. From the stack with no layer, which wasn't the check's zero, they were 0.05 V off. The measured values were interpolated or scaled from other doses, and the other elements and quantities are unchecked at this one. No measured shift was compared for Ge. No measured shift was compared for Rb.", "limits": "There is no silicon channel, gate metal or fixed charge, and the layer was put at the interface by hand. The potentials have no explicit long-range electrostatics. PET-MAD's energies favour large dipoles more than r²SCAN's do, so it probably exaggerates differences between layers. The slab's free faces can set its gap. The melt's height is fixed by an assumed volume for each oxide, which the added thickness mostly repeats.", "note": "This is one small glass. Its step scatters from glass to glass by 0.6 to 1.2 V, depending on the layer, so only the mean of many is a prediction. A state's shares are as the DFT code divides it among the atoms, and another division would give other shares.", "zero_of_the_shifts": "The blank only adds HfO₂ to HfO₂, which should shift nothing, yet its vacuum step lies 0.21 ± 0.05 V from that of the stack with no layer, for an unknown cause. So the zero of these shifts is unsure by about that much, and those from the blank were mostly more negative than the measured ones.", "threshold_shift_of_all_cells_V": {"mean": -0.811, "standard_error": 0.086, "cells": 125, "mean_from_the_stack_with_no_layer": -0.596}, "r2SCAN": {"vacuum_step_hafnia_less_silica_eV": 0.586, "slab_gap_eV": 3.38, "highest_filled_state_shares": {"Si": 0.0, "O": 0.96, "Hf": 0.04, "Rb": 0.0, "Ge": 0.0}, "lowest_empty_state_shares": {"Si": 0.26, "O": 0.69, "Hf": 0.02, "Rb": 0.03, "Ge": 0.0}, "threshold_shift_V": -2.144, "largest_force_left_eV_per_angstrom": 0.072, "dopants": {"Ge": {"effective_coordination_number": 3.92, "oxygen_bond_angstrom": 1.754, "share_of_its_oxygens_on_Si": 0.0, "share_of_its_oxygens_on_Hf": 0.86}, "Rb": {"effective_coordination_number": 6.55, "oxygen_bond_angstrom": 3.005, "share_of_its_oxygens_on_Si": 0.47, "share_of_its_oxygens_on_Hf": 0.67}}, "Si_O_Si_bridges": 46, "oxygens_on_one_Si": 4, "O_O_bonds": 0}, "structure_from_the_learned_potentials": {"cell_angstrom": [10.5, 10.5, 28.0], "elements": "Si O Si O Si O Si Si O O O Si O Si O O O Si O O O O Si O Si O O O O Si O O O O O O Si Si Si Si Si O O O O O Si O O O O O O O O O Si O O O Si Si O O O Si O Si O O Si Si O O Hf Hf O O Hf O Hf O O O O Hf Hf O Hf O Hf O O Hf O O O O O Hf O Hf O O O O Hf O O O O Hf O O Hf O O Hf Hf O O Hf O Hf Hf O Hf O O O Hf O O O Hf O O O O O O Hf Hf O O Rb O Ge O O Rb Ge O", "tags": "010100001111110111111101100110010010111010000111100000100001010011010010121221122121122112221112211121211111221211112211122212121221221222121222111111111", "positions_angstrom": [[3.743, 9.258, 7.224], [4.562, 3.642, 10.884], [0.996, 9.025, 6.383], [4.314, 3.141, 13.309], [5.669, 6.847, 7.39], [3.729, 0.395, 7.438], [1.188, 6.043, 6.063], [9.689, 3.949, 5.832], [9.181, 9.478, 12.439], [1.909, 8.396, 12.736], [8.613, 4.66, 12.153], [8.695, 1.487, 9.273], [1.092, 7.765, 10.189], [1.709, 4.681, 10.732], [6.398, 7.084, 8.816], [8.154, 5.178, 14.599], [5.774, 7.192, 15.939], [7.628, 5.532, 13.156], [0.277, 4.731, 9.955], [8.675, 0.584, 10.611], [6.058, 5.042, 12.9], [2.529, 2.018, 9.751], [3.985, 4.706, 6.185], [9.354, 1.527, 13.273], [2.799, 2.585, 12.906], [5.349, 4.508, 5.259], [6.988, 3.467, 7.093], [8.724, 3.004, 9.901], [3.068, 1.174, 12.102], [10.188, 5.199, 8.498], [9.614, 4.097, 7.459], [0.515, 0.948, 11.434], [8.946, 6.193, 8.782], [3.477, 3.138, 6.423], [1.994, 5.958, 11.677], [4.702, 2.614, 8.505], [5.427, 3.678, 12.231], [8.801, 7.948, 12.064], [3.677, 3.183, 9.623], [4.295, 1.884, 7.12], [7.859, 3.841, 10.964], [2.595, 9.152, 6.075], [4.532, 5.652, 7.435], [8.241, 4.316, 5.127], [0.747, 9.041, 7.994], [2.759, 4.514, 9.483], [1.188, 7.36, 11.766], [8.037, 7.754, 10.635], [10.15, 7.08, 12.18], [8.18, 1.117, 6.088], [0.695, 7.567, 5.716], [9.844, 1.242, 8.098], [0.072, 10.287, 5.895], [0.232, 5.026, 5.246], [2.198, 10.039, 10.218], [2.716, 5.594, 5.66], [6.854, 4.629, 5.941], [5.634, 1.477, 6.308], [7.288, 1.22, 8.499], [6.771, 2.877, 11.738], [9.772, 1.103, 6.446], [9.541, 0.539, 12.018], [5.046, 8.304, 6.888], [3.22, 8.6, 8.617], [7.107, 5.093, 10.222], [7.647, 6.521, 9.642], [6.85, 6.189, 6.451], [1.751, 8.854, 9.239], [0.929, 5.877, 7.674], [10.278, 2.436, 5.648], [2.014, 0.964, 10.874], [7.044, 1.832, 7.003], [6.838, 2.671, 18.248], [3.005, 2.943, 20.861], [10.076, 2.605, 14.908], [1.756, 6.434, 22.447], [5.86, 4.689, 22.871], [7.249, 10.035, 17.82], [0.381, 0.228, 17.582], [0.61, 4.685, 22.873], [1.757, 2.937, 22.447], [2.289, 0.958, 17.968], [8.255, 2.936, 20.861], [2.913, 3.742, 16.34], [0.668, 7.117, 15.131], [9.668, 8.185, 21.343], [7.007, 2.937, 22.447], [1.927, 2.29, 14.205], [8.732, 3.083, 18.202], [0.612, 8.185, 22.867], [4.419, 8.189, 21.343], [5.534, 9.938, 21.057], [2.875, 6.066, 18.098], [1.975, 5.473, 16.278], [4.643, 0.883, 19.176], [0.612, 1.187, 22.87], [8.254, 6.44, 20.86], [9.782, 1.364, 18.816], [0.42, 6.054, 17.503], [1.202, 7.025, 19.026], [3.053, 4.69, 22.819], [4.652, 7.074, 17.65], [0.282, 6.433, 21.057], [8.456, 4.992, 17.182], [4.532, 9.214, 17.054], [4.2, 9.023, 14.17], [5.952, 1.028, 17.734], [9.76, 7.768, 19.224], [0.284, 2.937, 21.057], [3.003, 9.936, 20.859], [7.737, 7.168, 13.038], [9.669, 4.685, 21.344], [9.388, 4.722, 19.322], [3.201, 6.951, 15.737], [2.742, 1.75, 16.093], [9.629, 9.954, 16.249], [8.304, 1.19, 22.819], [1.755, 9.935, 22.444], [2.219, 8.468, 14.749], [4.728, 1.45, 16.246], [1.912, 3.499, 11.865], [9.669, 1.188, 21.343], [5.861, 1.187, 22.872], [7.005, 6.438, 22.446], [3.329, 9.899, 18.725], [3.054, 8.187, 22.817], [8.258, 6.38, 18.671], [3.053, 1.189, 22.812], [1.524, 8.918, 18.4], [8.301, 4.688, 22.816], [4.419, 4.688, 21.344], [6.268, 6.294, 18.464], [8.304, 8.188, 22.819], [8.253, 9.939, 20.862], [9.512, 6.06, 15.79], [5.533, 2.938, 21.058], [3.004, 6.438, 20.86], [5.862, 8.19, 22.87], [0.28, 4.473, 15.282], [0.28, 9.936, 21.057], [4.216, 8.167, 19.282], [4.421, 1.187, 21.341], [7.007, 9.938, 22.448], [5.533, 6.439, 21.056], [6.912, 9.583, 15.179], [4.91, 9.202, 11.497], [8.442, 7.552, 16.797], [8.074, 9.261, 16.503], [1.969, 10.161, 15.685], [0.625, 1.838, 16.373], [5.899, 4.206, 15.922], [5.349, 8.792, 15.421], [8.67, 2.566, 16.215]]}, "structure_after_r2SCAN": {"cell_angstrom": [10.5, 10.5, 28.0], "elements": "Si O Si O Si O Si Si O O O Si O Si O O O Si O O O O Si O Si O O O O Si O O O O O O Si Si Si Si Si O O O O O Si O O O O O O O O O Si O O O Si Si O O O Si O Si O O Si Si O O Hf Hf O O Hf O Hf O O O O Hf Hf O Hf O Hf O O Hf O O O O O Hf O Hf O O O O Hf O O O O Hf O O Hf O O Hf Hf O O Hf O Hf Hf O Hf O O O Hf O O O Hf O O O O O O Hf Hf O O Rb O Ge O O Rb Ge O", "tags": "010100001111110111111101100110010010111010000111100000100001010011010010121221122121122112221112211121211111221211112211122212121221221222121222111111111", "positions_angstrom": [[3.743, 9.258, 7.224], [4.526, 3.625, 10.898], [0.996, 9.025, 6.383], [4.259, 3.037, 13.324], [5.669, 6.847, 7.39], [3.729, 0.395, 7.438], [1.188, 6.043, 6.063], [9.689, 3.949, 5.832], [9.193, 9.356, 12.411], [1.844, 8.162, 12.832], [8.53, 4.602, 12.208], [8.693, 1.451, 9.288], [1.145, 7.632, 10.18], [1.649, 4.524, 10.764], [6.398, 7.084, 8.816], [7.995, 5.049, 14.69], [5.615, 6.753, 16.173], [7.55, 5.45, 13.237], [0.235, 4.661, 9.948], [8.695, 0.478, 10.571], [5.981, 4.995, 12.906], [2.586, 1.868, 9.778], [3.985, 4.706, 6.185], [9.27, 1.371, 13.266], [2.748, 2.426, 12.986], [5.349, 4.508, 5.259], [6.988, 3.467, 7.093], [8.703, 2.94, 9.966], [3.054, 1.043, 12.141], [10.188, 5.199, 8.498], [9.614, 4.097, 7.459], [0.492, 0.896, 11.449], [8.946, 6.193, 8.782], [3.477, 3.138, 6.423], [1.957, 5.8, 11.693], [4.702, 2.614, 8.505], [5.363, 3.617, 12.265], [8.771, 7.829, 12.092], [3.664, 3.095, 9.655], [4.295, 1.884, 7.12], [7.809, 3.791, 11.001], [2.595, 9.152, 6.075], [4.532, 5.652, 7.435], [8.241, 4.316, 5.127], [0.747, 9.041, 7.994], [2.676, 4.367, 9.491], [1.157, 7.205, 11.769], [7.981, 7.671, 10.675], [10.104, 6.935, 12.109], [8.18, 1.117, 6.088], [0.695, 7.567, 5.716], [9.844, 1.242, 8.098], [0.072, 10.287, 5.895], [0.232, 5.026, 5.246], [2.131, 9.918, 10.293], [2.716, 5.594, 5.66], [6.854, 4.629, 5.941], [5.634, 1.477, 6.308], [7.288, 1.22, 8.499], [6.707, 2.824, 11.753], [9.772, 1.103, 6.446], [9.523, 0.423, 12.004], [5.046, 8.304, 6.888], [3.22, 8.6, 8.617], [7.101, 5.031, 10.192], [7.629, 6.472, 9.646], [6.85, 6.189, 6.451], [1.742, 8.776, 9.251], [0.929, 5.877, 7.674], [10.278, 2.436, 5.648], [2.001, 0.864, 10.916], [7.044, 1.832, 7.003], [6.688, 2.167, 18.374], [2.79, 2.412, 21.097], [9.964, 2.244, 15.039], [1.541, 5.904, 22.683], [5.644, 4.158, 23.107], [7.121, 9.61, 18.065], [0.266, -0.23, 17.663], [0.394, 4.154, 23.11], [1.541, 2.406, 22.683], [2.174, 0.478, 18.07], [8.039, 2.405, 21.098], [2.774, 3.312, 16.532], [0.52, 6.726, 15.283], [9.453, 7.654, 21.579], [6.791, 2.406, 22.684], [1.922, 2.031, 14.282], [8.572, 2.606, 18.318], [0.397, 7.654, 23.104], [4.203, 7.658, 21.579], [5.318, 9.408, 21.294], [2.712, 5.601, 18.301], [1.841, 5.052, 16.485], [4.453, 0.403, 19.403], [0.396, 0.656, 23.106], [8.038, 5.909, 21.097], [9.655, 0.921, 18.856], [0.272, 5.627, 17.696], [1.024, 6.557, 19.254], [2.837, 4.16, 23.056], [4.492, 6.606, 17.882], [0.067, 5.902, 21.294], [8.32, 4.548, 17.335], [4.413, 8.803, 17.31], [4.072, 8.587, 14.403], [5.742, 0.531, 17.94], [9.586, 7.233, 19.462], [0.069, 2.406, 21.293], [2.788, 9.405, 21.096], [7.717, 7.078, 13.091], [9.454, 4.154, 21.58], [9.166, 4.192, 19.524], [3.041, 6.544, 15.947], [2.629, 1.338, 16.23], [9.47, 9.466, 16.393], [8.088, 0.66, 23.055], [1.54, 9.404, 22.681], [2.077, 8.044, 14.89], [4.597, 1.01, 16.399], [1.862, 3.336, 11.902], [9.454, 0.657, 21.58], [5.646, 0.656, 23.109], [6.79, 5.907, 22.682], [3.134, 9.426, 18.978], [2.838, 7.656, 23.054], [8.078, 5.865, 18.904], [2.838, 0.658, 23.049], [1.33, 8.457, 18.593], [8.085, 4.157, 23.052], [4.203, 4.158, 21.58], [6.086, 5.791, 18.676], [8.089, 7.657, 23.056], [8.038, 9.408, 21.098], [9.374, 5.686, 16.002], [5.317, 2.407, 21.295], [2.788, 5.907, 21.097], [5.646, 7.659, 23.106], [0.123, 4.085, 15.469], [0.065, 9.405, 21.294], [4.006, 7.681, 19.5], [4.206, 0.656, 21.578], [6.792, 9.407, 22.684], [5.317, 5.908, 21.292], [6.753, 9.155, 15.432], [4.704, 8.957, 11.839], [8.28, 7.112, 17.066], [7.917, 8.815, 16.751], [1.813, 9.717, 15.806], [0.512, 1.36, 16.416], [5.849, 3.759, 16.04], [5.192, 8.358, 15.68], [8.534, 2.179, 16.289]]}, "run_times": ["melt and quench of 2 cells with the learned potential PET-MAD, 64 runs (153 atoms): 1,929 to 5,661 s each on 4 vCPUs (AMD EPYC, Intel Xeon).", "r²SCAN relaxation, 128 runs (153 atoms): 96 to 841 s each on 16 vCPUs (AMD EPYC, Intel Xeon).", "HSE06 single point, 4 runs (153 atoms): 446 to 728 s each on 16 vCPUs (AMD EPYC, Intel Xeon)."]}